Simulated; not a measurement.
{"formula": "Pd12CuAg3", "space_group": "P4/mmm", "property": "electric field gradients and quadrupole couplings", "method": {"name": "r²SCAN", "program": "our DFT code", "known_error": "In our tests on 74 crystals, none a known magnet or with a U, 83 quadrupole couplings lay typically 10% from the measured ones, but small ones can be far off, and in four salts with nearly degenerate d orbitals Fe's Mössbauer splittings were mostly 1.6 to 3 times too large."}, "notes": ["The gradients are for atoms at rest. Vzz is the tensor's principal value of largest size. A coupling is the size of eQVzz/h, for the isotope's tabulated quadrupole moment Q (Stone, IAEA, INDC(NDS)-0833, 2021). A site's number counts its element's sites in the structure's order.", "The gradients are those of the magnetic state, whose order, uneven filling of the orbitals or slight distortion can give a site a gradient or an asymmetry that the structure's symmetry forbids. Where it makes a site's atoms differ, the largest is given. An NQR line leaves out the hyperfine field of that order, which would split it."], "caution": "Some of these results are doubtful; see the notes after them.", "structure": {"cell": {"a": 3.931, "c": 15.65}, "sites": [["Pd", "1a", 0, 0, 0], ["Pd", "1b", 0, 0, 0.5], ["Pd", "2g", 0, 0, 0.2451], ["Pd", "4i", 0, 0.5, 0.1178], ["Pd", "4i", 0, 0.5, 0.3727], ["Cu", "1c", 0.5, 0.5, 0], ["Ag", "1d", 0.5, 0.5, 0.5], ["Ag", "2h", 0.5, 0.5, 0.2455]], "relaxed_in": "r²SCAN", "starting_structure": "a calculated one from the Alexandria database"}, "values": {"sites": {"Pd1": {"Vzz_1e21_V_per_m2": 1.7, "asymmetry": 0.0, "isotope": "105Pd", "quadrupole_coupling_size_MHz": 27.1, "highest_NQR_line_MHz": 8.12}, "Pd2": {"Vzz_1e21_V_per_m2": 2.39, "asymmetry": 0.0, "isotope": "105Pd", "quadrupole_coupling_size_MHz": 38.2, "highest_NQR_line_MHz": 11.5}, "Pd3": {"Vzz_1e21_V_per_m2": 2.48, "asymmetry": 0.0, "isotope": "105Pd", "quadrupole_coupling_size_MHz": 39.5, "highest_NQR_line_MHz": 11.9}, "Pd4": {"Vzz_1e21_V_per_m2": 1.92, "asymmetry": 0.58, "isotope": "105Pd", "quadrupole_coupling_size_MHz": 30.6, "highest_NQR_line_MHz": 8.68}, "Pd5": {"Vzz_1e21_V_per_m2": 2.37, "asymmetry": 0.28, "isotope": "105Pd", "quadrupole_coupling_size_MHz": 37.9, "highest_NQR_line_MHz": 11.2}, "Cu": {"Vzz_1e21_V_per_m2": -0.31, "asymmetry": 0.0, "Vzz_axis": "along c", "isotope": "63Cu", "quadrupole_coupling_size_MHz": 1.62, "highest_NQR_line_MHz": 0.811}, "Ag1": {"Vzz_1e21_V_per_m2": null}, "Ag2": {"Vzz_1e21_V_per_m2": 0.16, "asymmetry": 0.0}}}, "ground_state": {"method": "r²SCAN", "program": "our DFT code", "energy_above_hull_meV_per_atom": 9, "magnetic_order": "ferromagnetic", "kind_of_order_is_decided_in_this_method": false}, "notes_on_the_results": {"notes": ["In 10²¹ V/m², Vzz comes out as +0.06 (asymmetry 0.00) at Ag1. That isn't given as a value, since it changes much with the k-points.", "At Cu, a coarser mesh of k-points changes the gradient by 6%.", "By Löwdin's projections, Cu's d orbitals hold 9.78 electrons, and dxy + dx²−y² − (dxz + dyz)/2 − dz² is 0.00, with z along the axis of Vzz. These counts move charge from anions to cations, so they compare only between sites with like neighbours, and to about 0.03 electron. A positive imbalance makes Vzz more positive, but uneven p orbitals, which aren't counted, often outweigh it.", "The gradient at Pd1, Pd2, Pd3, Pd4 and Pd5 is what is left of large parts that cancel. In our repeats of gradients over 0.3 × 10²¹ V/m² that passed our other checks, our DFT code's and VASP's sizes differed by over a quarter at 3 of 36 sites of Pd and 12 of 55 of Pt.", "At Pd1, Pd2, Pd3, Pd4, Pd5 and Ag2, a coarser mesh of k-points may change the gradient by up to a quarter, or by 0.04 × 10²¹ V/m² where it is small.", "The remaining notes are on the crystal's structure and ground state.", "The magnetic order is undecided, since the lowest states are too close to rank with confidence. DFT often gives a metal weak moments that the real one lacks, so this one's may not be real."]}, "run_times": {"this_property": ["Our DFT code, r²SCAN single point with electric field gradients, 2 runs (16 atoms, spin-polarised): 2.2 min (768 k-points) and 3.8 min (392 k-points) on 16 vCPUs (Intel Xeon).", "Our DFT code, r²SCAN single point (16 atoms, 864 k-points, spin-polarised): 95 s on 16 vCPUs (AMD EPYC).", "Together these used 2.0 vCPU-hours."]}}